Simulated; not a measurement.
{"formula": "CH4N2S", "space_group": "Pnma", "property": "relaxed structure and formation energy", "method": {"name": "r²SCAN+rVV10", "program": "dft", "known_error": "On molecular and organic crystals with hydrogen in our tests, none with a Hubbard U, it put 14 formation energies 0.1 eV per atom below their measured enthalpies, and made volumes 5% too small, on average. Its competing phases and elements may have used any of our builds. Put on one zero, their energies agreed within 0.13 meV per atom in nine of ten, but about one magnetic run in fifty ended in another state."}, "notes": ["The hull is built from a list of measured and predicted phases of these elements, in the same method. Most of those were relaxed by a learned potential and then loosely by DFT, which in a few left the potential's cell as it was.", "The formation energy leaves out zero-point energy, which matters with so much hydrogen, and in our tests those of compounds rich in N–H bonds lay 0.06 to 0.19 eV per atom below their measured enthalpies.", "The cohesive energy is relative to free atoms, and not to free molecules.", "The groups are judged by their atoms' distances, and leave out bonds to metals.", "A label such as H1 counts that element's sites, in the structure's order.", "The formation energy is relative to graphite, H₂ molecules, N₂ molecules and orthorhombic S₈.", "Another structure of this formula may hold other molecules, as an isomer does, and then isn't a form of the same compound.", "In a crystal of molecules, the gap in r²SCAN+rVV10 was typically 35 to 45% narrower than by G₀W₀ in our tests."], "structure": {"cell": {"a": 7.338, "b": 8.417, "c": 5.365}, "sites": [["C", "4c", 0.0992, 0.25, 0.1677], ["H", "8d", 0.0922, 0.009, 0.2133], ["H", "8d", 0.1817, 0.1171, 0.4632], ["N", "8d", 0.1367, 0.1142, 0.2847], ["S", "4c", 0.5094, 0.25, 0.6267]], "relaxed_in": "r²SCAN+rVV10", "before_relaxation": {"source": "a measured one from the Crystallography Open Database", "space_group": "Pnma", "cell": {"a": 7.657, "b": 8.588, "c": 5.485}, "sites": [["C", "4c", 0.091, 0.25, 0.1639], ["H", "8d", 0.0945, 0.0143, 0.205], ["H", "8d", 0.1879, 0.1209, 0.4401], ["N", "8d", 0.1297, 0.1176, 0.2762], ["S", "4c", 0.4915, 0.25, 0.6148]]}}, "values": {"formation_energy_eV_per_atom": -0.256, "energy_above_hull_meV_per_atom": 20, "cohesive_energy_eV_per_atom": 3.97, "band_gap_eV": 3.64, "gap_is_direct": false, "least_direct_gap_eV": 3.67, "density_g_per_cm3": 1.53, "volume_Å3_per_atom": 10.36, "magnetic_order": "none", "covalent_groups_of_non_metals_per_formula_unit": {"CH4N2S": 1}, "dimensions_of_bonding": 0, "is_polar": false, "nearest_neighbours_Å": {"H–N": 1.01, "C–N": 1.33, "C–S": 1.71}, "neighbours": {"C": "2 N at 1.33 Å (118° apart) and 1 S at 1.71 Å", "H1": "1 N at 1.02 Å, facing 1 S at 2.35 Å (N–H···S 169°)", "H2": "1 N at 1.01 Å, facing 1 S at 2.77 Å (N–H···S 128°)", "N": "2 H at 1.01 and 1.02 Å (119° apart) and 1 C at 1.33 Å", "S": "1 C at 1.71 Å"}, "lowest_mixture_of_other_formulas": [{"formula": "C3H6N6", "space_group": "P2_1/c", "share_of_atoms": 0.417, "formation_energy_eV_per_atom": -0.23}, {"formula": "(NH4)2S5", "space_group": "P2_1/c", "share_of_atoms": 0.312, "formation_energy_eV_per_atom": -0.3, "structure_is_from": "the Materials Project"}, {"formula": "(NH4)2S", "space_group": "Fm-3m", "share_of_atoms": 0.229, "formation_energy_eV_per_atom": -0.377, "structure_is_from": "OQMD"}, {"formula": "C", "share_of_atoms": 0.042}], "energy_above_that_mixture_meV_per_atom": 20}, "measured": ["Measured at 293 K: a = 7.657 Å, b = 8.588 Å and c = 5.485 Å (Mullen et al., Zeitschrift für Kristallographie 148, 95, 1978; COD 8103728). The relaxed volume is 8.1% smaller. In the measured cell, the relaxed fractional coordinates put every atom within 0.16 Å of its measured place.", "The measured bulk modulus is 7.68 GPa, at 273 K, from ultrasonic elastic constants, on a single crystal (assessed by Büscher et al., Journal of Applied Crystallography, 2021).", "The measured elastic constant C₁₁ is 10.5 GPa, at 273 K, by ultrasound spectroscopy, on a single crystal (quoted by Büscher et al., Journal of Applied Crystallography, 2021). In this crystal's measurements the axes have been renamed where needed, so that they should be the calculated cell's. The papers may name them otherwise.", "The measured elastic constant C₁₂ is 2.1 ± 0.2 GPa, at 280 K, by thermal diffuse x-ray scattering, on a single crystal (Büscher et al., Journal of Applied Crystallography, 2021). In this crystal's measurements the axes have been renamed where needed, so that they should be the calculated cell's. The papers may name them otherwise.", "Measured: formation enthalpy -89.07 kJ/mol (compiled from the NIST WebBook).", "Measured: volume 11.27 Å³/atom (diffraction)."], "notes_on_the_results": {"notes": ["DFT reaches this structure both by itself and after a learned potential has taken the relaxation's first steps. No distortion of lower symmetry was looked for, except any that an order of spins or orbitals brings, so the crystal may be unstable against one.", "Its volume ends 8% smaller than in the measured structure from which it began. The calculation leaves out thermal and zero-point expansion.", "The strongest bonds, judged by their lengths, form separate CH₄N₂S groups, and the shortest contact between those is H–S at 2.35 Å. Between atoms other than H it is N–S at 3.36 Å.", "Another structure of this formula, one from the Materials Project in space group Pmc2_1, lies 1 meV per atom below the crystal, which counts as a tie, and has nearly the same volume.", "No moments survive from a start with parallel spins.", "The band gap is indirect, from the zone-boundary point k = (0, 0.5, 0.5) to a point near k = (0, 0, 0.38). The least direct gap lies at a point near k = (0, 0, 0.43). Here k is in the reciprocal axes of the conventional cell."]}, "run_times": {"relaxation_and_ground_state": ["The learned potential PET-MAD, first guess at the structure, which DFT may not use (32 atoms): 20 s on 4 vCPUs (AMD EPYC).", "r²SCAN+rVV10 single point, 2 runs (32 atoms, 24 k-points, spin-polarised): 4 s each on 16 vCPUs (AMD EPYC).", "r²SCAN+rVV10 relaxation, 3 runs (32 atoms, 24 k-points): from 15 s (9 steps) to 1.7 min (13 steps) on 4 vCPUs, summing to 2.3 min.", "r²SCAN+rVV10 relaxation, 2 runs (32 atoms, 2 steps): 3 s (120 k-points) and 3 s (45 k-points) on one H100 GPU.", "r²SCAN+rVV10 single point with band energies, 2 runs (32 atoms, 45 k-points): 5 s (bands at 21 k-points) and 12 s (bands at 65 k-points) on 16 vCPUs.", "r²SCAN+rVV10 single point with band energies (32 atoms, 45 k-points, bands at 22 k-points): 22 s on 4 vCPUs (Intel Xeon Platinum 8259CL).", "Together these used 19 vCPU-minutes and 6 s of an H100."]}}